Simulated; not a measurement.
{"formula": "Li2TiGeO5", "space_group": "P4/nmm", "property": "the electronic and static permittivities, Born charges and optical vibrations at Γ", "method": {"name": "the dielectric response, starting from the crystal as relaxed in r²SCANh", "program": "our DFT code", "run_in": "r²SCANh", "as_run": ["Our DFT code calculated the response to a field and the vibrations at Γ by perturbation theory in r²SCANh, for the relaxed crystal. The force constants come from a coarser k-mesh than usual, and are corrected by the change that r²SCAN shows between the two."], "by_quantity": ["birefringence: r²SCANh, of the electrons alone, at long wavelengths; in size", "refractive index: r²SCANh, of the electrons alone, at long wavelengths"], "in_general": "Perturbation theory gives the electronic permittivity and, except in most magnets, the Born charges. Where it can't take the ground state's functional, another stands in. Harmonic vibrations give the ions' part. Against measurements, r²SCAN's electronic permittivity was typically 5% off (HSE06's 2%), at worst 31% high or 66% low, and the top frequency 3%. Across 120 crystals, r²SCAN's static permittivity was typically 4% off below 20, and 21% above. Our DFT code gives the electrons' response and force constants. A repeat uses VASP. Our own scripts take slopes where runs give only forces or Berry phases, impose symmetry and sum rules, find the modes, and apply Gonze and Lee's formulas."}, "notes": ["Our DFT code calculated the response to a field and the vibrations at Γ by perturbation theory in r²SCANh, for the relaxed crystal. The force constants come from a coarser k-mesh than usual, and are corrected by the change that r²SCAN shows between the two."], "caution": "Some of these results are doubtful; see the notes after them.", "structure": {"origin_choice": 2, "cell": {"a": 6.584, "c": 4.422}, "sites": [["Li", "4d", 0, 0, 0], ["Ti", "2c", 0.25, 0.25, 0.3912], ["Ge", "2b", 0.75, 0.25, 0.5], ["O", "2c", 0.25, 0.25, 0.7747], ["O", "8i", 0.25, 0.5367, 0.2667]], "relaxed_in": "r²SCANh", "starting_structure": "a calculated one from the Materials Project"}, "values": {"electronic_permittivity": 3.35, "static_permittivity": null, "refractive_index": 1.829, "birefringence": 0.068, "lowest_optical_vibration_at_Γ_in_cm⁻¹": -64, "highest_vibration_at_Γ_without_the_longitudinal_shift_in_cm⁻¹": 880, "highest_vibration_at_Γ_with_the_longitudinal_shift_in_cm⁻¹": 953}, "notes_on_the_results": {"notes": ["Electronic permittivity ε∞, with the ions held: 3.43 in the plane of a and b and 3.18 along c, with a mean of 3.35. Well below the gap and above the vibrations, the mean gives a refractive index of 1.829, and the birefringence is 0.068, with the lower index for a field along c.", "Born charges in e, as means over directions: Li +1.14 (principal values +0.97, +1.08 and +1.35), Ti +4.23 (principal values +3.59, +4.55 and +4.55), Ge +3.42 (principal values +2.40, +3.93 and +3.93), O1 −1.77 (principal values −3.09, −1.11 and −1.11), O2 −2.04 (principal values −3.28, −1.45 and −1.39).", "The static permittivity is too unsure to count as a result. A vibration at Γ is imaginary, at 64i cm⁻¹, so in r²SCANh the crystal would distort, unless zero-point motion or heat holds it. The ions' response holds only at a minimum. Moving the atoms along the vibration at 64i cm⁻¹ would lower the space group to Aem2 or Pmn2_1, or further, depending on how its components are combined. From the electrons and the real vibrations alone, the static permittivity would be 10.1 in the plane of a and b and 8.83 along c, with a mean of 9.70.", "Optical vibrations at Γ, without the longitudinal shift, run from 64i to 880 cm⁻¹, and number 51. The lowest one's kinetic energy is 58% Li and 40% O, and the highest one's 88% O. With the field that a long polar wave brings, the highest frequency in any direction is 953 cm⁻¹, and that vibration's kinetic energy is 75% O and 18% Ti.", "By site, the lowest vibration's kinetic energy is 58% Li and 37% O1."], "on_the_method": {"caveats": ["The static permittivity is too unsure to count as a result. A vibration at Γ is imaginary, at 64i cm⁻¹, so in r²SCANh the crystal would distort, unless zero-point motion or heat holds it."]}}, "run_times": {"this_calculation": ["Our DFT code, r²SCANh DFPT Γ-point phonons with their ground state (18 atoms, 36 k-points): 12 min on 16 vCPUs (AMD EPYC).", "Our DFT code, r²SCAN DFPT Γ-point phonons with their ground state, 2 runs (18 atoms): 44 s (36 k-points) and 5.9 min (48 k-points) on 16 vCPUs.", "Our DFT code, r²SCANh single point (18 atoms, 16 k-points): 45 s on 16 vCPUs (Intel Xeon).", "Our DFT code, r²SCANh DFPT permittivity and Born charges with their ground state (18 atoms, 16 k-points): 73 s on 16 vCPUs (AMD EPYC).", "Together these used 5.4 vCPU-hours."]}}